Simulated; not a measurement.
{"formula": "Li2MgN2H2", "space_group": "Pbcn", "property": "Bader charges", "method": {"name": "r²SCAN, with Bader's analysis of the density", "program": "our DFT code", "known_error": "In our tests on over 100 crystals, our DFT code's and VASP's mean charges of an element differed by 0.01 e in the median, and by about 0.3 e at most, in perchlorates, where our DFT code's match a calculation with all the electrons."}, "notes": ["A Bader charge is not an oxidation state: in a salt it's usually smaller, and in an alloy it also counts how the atoms share the space.", "Our own script averages the atoms' charges, and gives any maximum of the density on a bond between two like atoms of a non-metal or metalloid to those atoms.", "The remaining notes are on the crystal's structure and ground state.", "The gap in r²SCAN is typically 20 to 30% too narrow, by our tests."], "values": {"mean_charges_e": {"Li": 0.87, "Mg": 1.68, "N": -1.98, "H": 0.27}, "mean_basin_volumes_Å3": {"Li": 3.1, "Mg": 5.4, "N": 21.2, "H": 4.4}}, "structure": {"cell": {"a": 5.069, "b": 9.612, "c": 5.161}, "sites": [["Li", "4c", 0, 0.0109, 0.25], ["Li", "4c", 0, 0.2538, 0.25], ["Mg", "4c", 0, 0.7378, 0.25], ["N", "8d", 0.2277, 0.1408, 0.0024], ["H", "8d", 0.1638, 0.4442, 0.4469]], "relaxed_in": "r²SCAN", "starting_structure": "a calculated one from the Materials Project"}, "ground_state": {"method": "r²SCAN", "program": "our DFT code", "energy_above_hull_meV_per_atom": 0, "magnetic_order": "none"}, "run_times": {"this_property": ["Our DFT code, r²SCAN single point with Bader charges (28 atoms, 150 k-points): 6 s on 16 vCPUs (AMD EPYC)."]}}